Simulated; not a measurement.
{"formula": "Li5ScPd6", "space_group": "Cmmm", "property": "electric field gradients and quadrupole couplings", "method": {"name": "r²SCAN", "program": "our DFT code", "known_error": "In our tests on 74 crystals, 83 quadrupole couplings of various elements lay typically 10% from the measured ones, and within 25% four times in five, though small ones can be far off."}, "notes": ["The gradients are for atoms at rest. Vzz is the tensor's principal value of largest size. A coupling is the size of eQVzz/h, for the isotope's tabulated quadrupole moment Q (Stone, IAEA, INDC(NDS)-0833, 2021). A site's number counts its element's sites in the structure's order."], "caution": "Some of these results are doubtful; see the notes after them.", "values": {"sites": {"Li1": {"Vzz_1e21_V_per_m2": -0.05, "asymmetry": 0.16, "isotope": "7Li", "quadrupole_coupling_size_MHz": 0.051, "highest_NQR_line_MHz": 0.026}, "Li2": {"Vzz_1e21_V_per_m2": 0.04}, "Li3": {"Vzz_1e21_V_per_m2": -0.02}, "Sc": {"Vzz_1e21_V_per_m2": 0.3, "asymmetry": 0.28, "Vzz_axis": "along b", "isotope": "45Sc", "quadrupole_coupling_size_MHz": 1.59, "highest_NQR_line_MHz": 0.337}, "Pd1": {"Vzz_1e21_V_per_m2": -5.2, "asymmetry": 0.6, "isotope": "105Pd", "quadrupole_coupling_size_MHz": 83.0, "highest_NQR_line_MHz": 23.5}, "Pd2": {"Vzz_1e21_V_per_m2": 6.25, "asymmetry": 0.14, "isotope": "105Pd", "quadrupole_coupling_size_MHz": 99.7, "highest_NQR_line_MHz": 29.8}}}, "structure": {"cell": {"a": 4.274, "b": 12.71, "c": 6.11}, "sites": [["Li", "2a", 0, 0, 0], ["Li", "4i", 0, 0.333, 0], ["Li", "4j", 0, 0.3302, 0.5], ["Sc", "2d", 0, 0, 0.5], ["Pd", "4l", 0, 0.5, 0.2382], ["Pd", "8n", 0, 0.169, 0.2447]], "relaxed_in": "r²SCAN", "starting_structure": "a calculated one from the Alexandria database"}, "ground_state": {"method": "r²SCAN", "program": "our DFT code", "energy_above_hull_meV_per_atom": 0, "magnetic_order": "none"}, "notes_on_the_results": {"notes": ["The gradient at Pd1 and Pd2 is what is left of large parts that cancel. In our repeats of gradients over 0.3 × 10²¹ V/m² that passed our other checks, our DFT code's and VASP's sizes differed by over a quarter at 3 of 36 sites of Pd and 12 of 55 of Pt.", "At Li1, Li2, Li3, Pd1 and Pd2, a coarser mesh of k-points may change the gradient by up to a quarter, or by 0.04 × 10²¹ V/m² where it is small.", "At Li2 the asymmetry comes out as 0.12, and 7Li's coupling and highest NQR line as 0.034 and 0.017 MHz. Only Vzz is given as a value, and it shows only that the gradient is near zero, since in a metal so small a one may be mostly the k-mesh's noise.", "At Li3 the asymmetry comes out as 0.03, and 7Li's coupling and highest NQR line as 0.017 and 0.008 MHz. Only Vzz is given as a value, and it shows only that the gradient is near zero, since in a metal so small a one may be mostly the k-mesh's noise."]}, "run_times": {"this_property": ["Our DFT code, r²SCAN single point with electric field gradients (12 atoms, 1,050 k-points): 17 s on 16 vCPUs (Intel Xeon).", "Our DFT code, r²SCAN single point with electric field gradients (12 atoms, 540 k-points): 9 s on 4 vCPUs (AMD EPYC).", "Together these used 5.1 vCPU-minutes."]}}